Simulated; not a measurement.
{"formula": "MnNi4Si", "space_group": "C2/m", "property": "magnetic moments under pressure", "method": {"name": "r²SCAN, from cells of slightly less and more volume with the shape and atoms relaxed, at 0 K", "program": "dft", "known_error": "In our tests of r²SCAN on three strongly magnetic metals, the net moment's fall with pressure was within 12% of the measured one in two of them, but three times too small in YFe₂, and in 29 crystals whose d ln m/d ln V was 1 or more, another meta-GGA found no magnetic order in half, and typically differed by a factor of two in the rest."}, "notes": ["The remaining notes are on the crystal's structure and ground state.", "r²SCAN can give a metal moments that are too large, or that the real one lacks, and can choose the wrong order."], "values": {"log_moment_slope_with_log_volume": 0.96, "hydrostatic_bulk_modulus_GPa": 199}, "structure": {"cell": {"a": 7.931, "b": 3.393, "c": 5.121, "beta": 107.97}, "sites": [["Mn", "2a", 0, 0, 0], ["Ni", "4i", 0.3361, 0, 0.6602], ["Ni", "4i", 0.3358, 0, 0.173], ["Si", "2c", 0, 0, 0.5]], "relaxed_in": "r²SCAN", "starting_structure": "a calculated one from the Alexandria database"}, "ground_state": {"method": "r²SCAN", "program": "dft", "energy_above_hull_meV_per_atom": 82, "magnetic_order": "antiferromagnetic"}, "notes_on_the_results": {"notes": ["With 2% less and more volume (steps of 0.02 in ln V), and the shape and atoms relaxed, in the same magnetic order, the pressure changes by +4.18 and −3.79 GPa, which is a bulk modulus of 199 GPa. Each 1% of volume changes a by 0.39%, b by 0.21% and c by 0.40%, and the angles too.", "The integral of the spin density's size, which is 0.85 μB per atom, changes by −1.92% when squeezed and by +1.90% when stretched, so d ln m/d ln V is 0.96."]}, "run_times": {"this_property": ["r²SCAN relaxation in a fixed cell, 9 runs (12 atoms, 640 k-points, spin-polarised): from 34 s (1 step) to 78 s (4 steps) on 16 vCPUs (Intel Xeon), summing to 7.5 min."]}}